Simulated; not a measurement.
{"material": "amorphous SiO₂/largely crystalline HfO₂ with an oxide layer of 50% La and 50% Pa", "family": "dipole layers between amorphous silica and largely crystalline hafnia", "design": {"dopant": "La", "codopant": "Pa", "share": 50}, "added_cations_1e14_per_cm2": {"La": 3.63, "Pa": 3.63}, "method": "Learned potentials made this structure. NEP89 quenched the two films, and PET-MAD relaxed them, and then, with every mass set to 25 u, melted the middle of the stack at 5000 K, held it at 3200 K for 4.5 ps, cooled it to 1400 K in 9 ps and then to 100 K, and relaxed it. r²SCAN at 500 eV (PAW, Γ point, dipole correction) then relaxed it for up to 12 steps, towards 0.12 eV/Å. Atoms tagged 0 stayed where the potentials put them, and those tagged 2 moved as one body. The undoped stacks' and crystalline oxides' values were calculated beforehand in the DFT code, with the same PAW files. A threshold shift is the vacuum step of a blank, which is the same stack with a layer of HfO₂, less this stack's.", "check_against_measurements": "This method missed its check: for six elements, differences between mean shifts were 0.32 V off, where 0.25 was allowed and predicting no change gives 0.44. That supports a large change's direction, and not its size. The other quantities are unchecked. No measured shift was compared for Pa.", "limits": "There is no silicon channel, gate metal or fixed charge, and the layer was put at the interface by hand. The potentials have no explicit long-range electrostatics. PET-MAD's energies favour large dipoles more than r²SCAN's do, so it probably exaggerates differences between layers. The slab's free faces can set its gap. The melt's height is fixed by an assumed volume for each oxide, which the added thickness mostly repeats.", "note": "This is one small glass. Its step scatters from glass to glass by 0.6 to 1.2 V, depending on the layer, so only the mean of many is a prediction. A state's shares are as the DFT code divides it among the atoms, and another division would give other shares.", "zero_of_the_shifts": "The blank only adds HfO₂ to HfO₂, which should shift nothing, yet its vacuum step lies 0.26 ± 0.05 V from that of the stack with no layer, for an unknown cause. So the zero of these shifts is unsure by about that much, and those from the blank were mostly more negative than the measured ones.", "threshold_shift_of_all_cells_V": {"mean": -0.387, "standard_error": 0.07, "cells": 128, "mean_from_the_stack_with_no_layer": -0.122}, "r2SCAN": {"vacuum_step_hafnia_less_silica_eV": -0.531, "slab_gap_eV": 3.018, "highest_filled_state_shares": {"O": 0.85, "Si": 0.0, "Hf": 0.02, "Pa": 0.11, "La": 0.01}, "lowest_empty_state_shares": {"O": 0.11, "Si": 0.0, "Hf": 0.0, "Pa": 0.88, "La": 0.01}, "threshold_shift_V": -1.298, "largest_force_left_eV_per_angstrom": 0.119, "dopants": {"La": {"effective_coordination_number": 6.07, "oxygen_bond_angstrom": 2.473, "share_of_its_oxygens_on_Si": 0.26, "share_of_its_oxygens_on_Hf": 0.7}, "Pa": {"effective_coordination_number": 5.54, "oxygen_bond_angstrom": 2.197, "share_of_its_oxygens_on_Si": 0.32, "share_of_its_oxygens_on_Hf": 0.55}}, "Si_O_Si_bridges": 41, "oxygens_on_one_Si": 14, "O_O_bonds": 0}, "structure_from_the_learned_potentials": {"cell_angstrom": [10.5, 10.5, 30.0], "elements": "O O Si O O Si O O O O Si Si O Si O O Si Si Si O Si O O O Si Si O O O O Si Si O O O O Si O O O O O Si O Si Si O Si O O O O Si O O O O O O O O Si O Si Si Si O O Si O O O O O Hf O O O O O O Hf Hf Hf Hf O Hf Hf O O O O O O O Hf O Hf O O O O O O Hf O Hf Hf O O Hf O Hf O O O O O Hf Hf Hf O O Hf O O O Hf O O O Hf Hf O O Hf O O O O Hf Hf O O Pa O O O O O O La O La Pa O O Pa O O O O O Pa La O O La", "tags": "100111001101111001110010100101000110100000010100001100010110011111110101211221212111122111112222212112211222112221221111111122221112212212112222111111111111111111111111", "positions_angstrom": [[6.626, 7.288, 13.558], [4.109, 6.675, 7.558], [1.584, 4.051, 8.081], [10.135, 10.495, 12.341], [7.286, 6.874, 10.941], [2.298, 3.468, 10.889], [2.352, 7.379, 5.805], [8.678, 5.124, 7.698], [3.127, 2.116, 10.349], [8.747, 3.297, 9.755], [1.629, 8.667, 6.525], [7.298, 7.92, 12.227], [7.619, 0.07, 14.046], [1.891, 8.572, 9.775], [1.256, 0.244, 14.972], [1.655, 8.47, 8.151], [7.398, 9.168, 8.614], [6.244, 2.841, 15.03], [0.413, 9.228, 19.818], [9.391, 8.989, 15.477], [3.836, 0.393, 6.383], [2.869, 3.189, 7.613], [4.637, 8.445, 15.358], [0.127, 3.354, 7.917], [3.382, 6.325, 11.571], [7.943, 5.652, 6.334], [7.91, 9.407, 5.514], [0.474, 8.669, 10.572], [6.96, 10.434, 7.694], [2.665, 7.258, 10.428], [5.672, 6.67, 7.978], [6.789, 10.482, 6.073], [5.194, 10.15, 5.833], [2.736, 9.964, 10.002], [5.395, 1.706, 14.191], [5.534, 3.272, 6.739], [10.346, 8.922, 12.065], [0.074, 8.82, 6.037], [6.182, 8.06, 8.673], [6.534, 6.389, 6.646], [7.602, 4.289, 5.462], [2.514, 9.981, 6.131], [3.943, 3.288, 6.384], [5.172, 0.42, 10.307], [9.007, 8.393, 6.24], [6.619, 0.122, 10.967], [3.984, 0.674, 7.988], [2.973, 6.073, 6.552], [8.116, 2.613, 7.365], [3.692, 1.853, 5.629], [9.012, 3.191, 12.31], [1.659, 4.259, 9.66], [9.042, 3.619, 8.212], [3.614, 4.779, 5.729], [7.008, 1.477, 5.429], [4.966, 6.203, 11.273], [8.846, 6.849, 5.687], [3.07, 4.697, 11.638], [1.212, 3.008, 12.009], [8.65, 8.45, 7.838], [5.913, 5.393, 8.946], [3.722, 0.704, 9.626], [0.008, 5.064, 13.497], [10.441, 3.556, 13.014], [7.934, 3.053, 11.136], [6.283, 5.636, 10.554], [8.89, 8.199, 12.362], [6.787, 4.216, 11.147], [7.038, 2.917, 6.199], [7.697, 9.825, 10.033], [1.665, 5.462, 7.303], [7.252, 1.572, 11.315], [0.466, 6.006, 24.565], [8.917, 7.489, 18.677], [3.169, 4.318, 20.386], [8.106, 7.748, 22.556], [5.386, 0.752, 22.751], [3.86, 2.481, 20.965], [8.151, 2.496, 24.511], [4.208, 9.441, 20.951], [0.461, 2.506, 24.57], [6.707, 6.117, 17.74], [3.026, 7.903, 20.372], [5.603, 2.492, 18.414], [1.302, 0.945, 17.188], [0.459, 9.509, 24.571], [6.858, 4.247, 24.138], [7.938, 7.781, 20.411], [9.641, 9.285, 20.846], [3.404, 4.624, 14.758], [3.926, 6.077, 20.901], [6.833, 6.141, 19.928], [8.106, 4.245, 22.552], [8.15, 9.493, 24.516], [5.385, 4.252, 22.748], [1.608, 7.758, 24.142], [0.136, 0.754, 22.754], [3.24, 0.696, 20.287], [2.856, 7.763, 22.555], [6.046, 10.422, 16.337], [1.777, 9.737, 20.534], [8.106, 0.744, 22.558], [5.385, 7.755, 22.75], [7.698, 1.505, 18.422], [5.71, 10.184, 14.43], [0.134, 7.757, 22.755], [4.27, 2.503, 23.037], [6.857, 7.748, 24.141], [6.416, 8.097, 17.657], [4.122, 3.862, 18.703], [1.606, 0.757, 24.145], [8.155, 5.992, 24.511], [9.522, 2.502, 23.04], [1.644, 4.99, 19.4], [5.709, 2.5, 24.565], [2.902, 9.508, 24.515], [1.005, 7.666, 19.68], [9.084, 2.494, 20.917], [7.886, 4.28, 20.39], [10.417, 6.029, 18.982], [7.724, 1.087, 20.44], [0.102, 9.966, 18.429], [3.694, 10.299, 13.678], [4.658, 9.331, 17.454], [2.857, 4.255, 22.552], [2.907, 6.007, 24.506], [2.904, 2.51, 24.514], [9.524, 6.001, 23.039], [4.71, 0.608, 18.769], [5.098, 5.833, 16.601], [9.266, 6.015, 20.914], [9.52, 9.504, 23.042], [6.855, 0.747, 24.142], [7.248, 9.622, 20.007], [5.713, 6.001, 24.562], [4.274, 6.004, 23.034], [2.012, 1.454, 18.977], [0.136, 4.252, 22.754], [9.342, 4.299, 19.011], [3.807, 7.945, 18.62], [1.611, 4.255, 24.14], [4.269, 9.504, 23.04], [5.708, 9.5, 24.569], [2.856, 0.761, 22.558], [2.5, 8.823, 14.671], [0.167, 2.52, 14.235], [8.106, 5.474, 16.466], [3.362, 6.986, 13.049], [0.409, 3.002, 17.279], [9.684, 1.004, 16.534], [6.418, 9.406, 12.096], [2.812, 2.06, 14.128], [6.477, 2.615, 20.469], [2.434, 4.505, 16.951], [8.939, 3.342, 17.054], [2.595, 2.262, 16.252], [7.846, 2.607, 15.293], [4.927, 5.994, 14.501], [1.849, 7.229, 15.614], [0.25, 5.684, 17.075], [2.824, 9.944, 16.819], [0.782, 8.308, 13.236], [5.541, 2.854, 16.49], [9.62, 0.433, 14.425], [9.983, 6.729, 15.024], [6.092, 4.242, 14.219], [6.952, 4.087, 18.433], [8.242, 9.688, 17.459]]}, "structure_after_r2SCAN": {"cell_angstrom": [10.5, 10.5, 30.0], "elements": "O O Si O O Si O O O O Si Si O Si O O Si Si Si O Si O O O Si Si O O O O Si Si O O O O Si O O O O O Si O Si Si O Si O O O O Si O O O O O O O O Si O Si Si Si O O Si O O O O O Hf O O O O O O Hf Hf Hf Hf O Hf Hf O O O O O O O Hf O Hf O O O O O O Hf O Hf Hf O O Hf O Hf O O O O O Hf Hf Hf O O Hf O O O Hf O O O Hf Hf O O Hf O O O O Hf Hf O O Pa O O O O O O La O La Pa O O Pa O O O O O Pa La O O La", "tags": "100111001101111001110010100101000110100000010100001100010110011111110101211221212111122111112222212112211222112221221111111122221112212212112222111111111111111111111111", "positions_angstrom": [[6.806, 7.198, 13.49], [4.109, 6.675, 7.558], [1.584, 4.051, 8.081], [10.29, 10.441, 12.316], [7.383, 6.834, 10.858], [2.364, 3.45, 10.852], [2.352, 7.379, 5.805], [8.678, 5.124, 7.698], [3.2, 2.102, 10.324], [8.782, 3.271, 9.748], [1.629, 8.667, 6.525], [7.415, 7.866, 12.156], [7.778, -0.107, 13.936], [1.971, 8.542, 9.758], [1.398, 0.189, 14.883], [1.655, 8.47, 8.151], [7.398, 9.168, 8.614], [6.49, 2.752, 14.907], [0.659, 9.106, 19.7], [9.581, 8.947, 15.402], [3.836, 0.393, 6.383], [2.869, 3.189, 7.613], [4.797, 8.322, 15.24], [0.127, 3.354, 7.917], [3.475, 6.303, 11.544], [7.943, 5.652, 6.334], [7.91, 9.407, 5.514], [0.56, 8.593, 10.543], [6.96, 10.434, 7.694], [2.793, 7.239, 10.378], [5.672, 6.67, 7.978], [6.789, 10.482, 6.073], [5.194, 10.15, 5.833], [2.795, 9.938, 10.005], [5.615, 1.632, 14.085], [5.534, 3.272, 6.739], [10.463, 8.86, 12.036], [0.074, 8.82, 6.037], [6.182, 8.06, 8.673], [6.534, 6.389, 6.646], [7.602, 4.289, 5.462], [2.514, 9.981, 6.131], [3.943, 3.288, 6.384], [5.226, 0.384, 10.291], [9.007, 8.393, 6.24], [6.673, 0.09, 10.953], [3.984, 0.674, 7.988], [2.973, 6.073, 6.552], [8.116, 2.613, 7.365], [3.692, 1.853, 5.629], [9.104, 3.104, 12.286], [1.668, 4.242, 9.658], [9.042, 3.619, 8.212], [3.614, 4.779, 5.729], [7.008, 1.477, 5.429], [5.076, 6.167, 11.323], [8.846, 6.849, 5.687], [3.159, 4.677, 11.563], [1.299, 2.97, 11.971], [8.65, 8.45, 7.838], [5.913, 5.393, 8.946], [3.773, 0.681, 9.623], [0.075, 5.04, 13.376], [10.535, 3.512, 12.974], [7.994, 3.012, 11.136], [6.355, 5.602, 10.537], [8.997, 8.161, 12.256], [6.856, 4.185, 11.137], [7.038, 2.917, 6.199], [7.764, 9.831, 10.007], [1.665, 5.462, 7.303], [7.291, 1.544, 11.304], [0.715, 5.876, 24.448], [9.123, 7.343, 18.545], [3.416, 4.196, 20.277], [8.356, 7.618, 22.439], [5.635, 0.622, 22.634], [4.107, 2.352, 20.84], [8.4, 2.366, 24.394], [4.448, 9.3, 20.831], [0.71, 2.377, 24.453], [6.944, 5.984, 17.644], [3.257, 7.771, 20.264], [5.827, 2.368, 18.326], [1.49, 0.86, 17.088], [0.708, 9.379, 24.454], [7.108, 4.117, 24.021], [8.182, 7.657, 20.305], [9.893, 9.137, 20.733], [3.6, 4.54, 14.64], [4.171, 5.95, 20.782], [7.068, 6.022, 19.823], [8.356, 4.115, 22.436], [8.4, 9.363, 24.399], [5.635, 4.122, 22.631], [1.858, 7.628, 24.025], [0.385, 0.624, 22.637], [3.484, 0.565, 20.175], [3.106, 7.634, 22.438], [6.244, 10.308, 16.244], [2.019, 9.612, 20.417], [8.356, 0.614, 22.441], [5.635, 7.625, 22.633], [7.949, 1.421, 18.32], [5.874, 10.097, 14.345], [0.383, 7.627, 22.638], [4.52, 2.373, 22.92], [7.106, 7.618, 24.024], [6.62, 7.963, 17.546], [4.368, 3.764, 18.584], [1.856, 0.627, 24.028], [8.405, 5.862, 24.394], [9.771, 2.372, 22.922], [1.88, 4.876, 19.318], [5.959, 2.37, 24.448], [3.151, 9.379, 24.398], [1.235, 7.546, 19.547], [9.331, 2.364, 20.805], [8.129, 4.164, 20.289], [10.651, 5.893, 18.875], [7.971, 0.975, 20.349], [0.332, 9.858, 18.32], [3.859, 10.246, 13.631], [4.859, 9.2, 17.336], [3.106, 4.125, 22.435], [3.156, 5.877, 24.389], [3.153, 2.38, 24.397], [9.773, 5.871, 22.922], [4.954, 0.467, 18.654], [5.329, 5.725, 16.477], [9.505, 5.891, 20.795], [9.769, 9.374, 22.925], [7.104, 0.617, 24.025], [7.519, 9.504, 19.88], [5.962, 5.871, 24.445], [4.523, 5.874, 22.916], [2.275, 1.323, 18.853], [0.385, 4.122, 22.637], [9.577, 4.164, 18.911], [4.007, 7.823, 18.5], [1.86, 4.125, 24.023], [4.518, 9.374, 22.924], [5.958, 9.37, 24.452], [3.106, 0.631, 22.442], [2.638, 8.781, 14.612], [0.305, 2.507, 14.211], [8.34, 5.317, 16.382], [3.462, 6.942, 13.027], [0.621, 2.867, 17.219], [9.839, 0.943, 16.461], [6.48, 9.32, 12.028], [2.974, 1.988, 14.016], [6.713, 2.488, 20.37], [2.654, 4.394, 16.859], [9.131, 3.156, 16.996], [2.829, 2.163, 16.151], [8.095, 2.462, 15.119], [5.101, 5.925, 14.41], [2.001, 7.164, 15.521], [0.489, 5.544, 16.98], [3.02, 9.83, 16.695], [0.898, 8.229, 13.195], [5.88, 2.734, 16.408], [9.734, 0.412, 14.366], [10.154, 6.661, 14.994], [6.309, 4.187, 14.151], [7.202, 3.961, 18.343], [8.435, 9.572, 17.385]]}, "run_times": ["melt and quench of 2 cells with the learned potential PET-MAD, 64 runs (168 atoms): 1,933 to 6,230 s each on 4 vCPUs (AMD EPYC, Intel Xeon).", "r²SCAN relaxation, 128 runs (168 atoms): 371 to 2,107 s each on 16 vCPUs (AMD EPYC, Intel Xeon).", "HSE06 single point, 4 runs (168 atoms): 621 to 896 s each on 16 vCPUs (AMD EPYC, Intel Xeon)."]}